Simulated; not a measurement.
{"formula": "AuSn", "space_group": "Cmcm", "property": "relaxed structure and formation energy", "method": {"name": "r²SCAN", "program": "dft", "known_error": "On alloys and other crystals with few anions or none in our tests, it missed measured formation enthalpies by 0.05 eV per atom and volumes by 1.5% on average. Its competing phases and elements may have used one too. Put on one zero, their energies agreed within 0.13 meV per atom in nine of ten, but about one magnetic run in fifty ended in another state."}, "notes": ["A learned potential took the relaxation's first steps, and DFT finished it. No distortion of lower symmetry was looked for, except any that an order of spins or orbitals brings, so the crystal may be unstable against one.", "The values with spin–orbit coupling rest on a further run, with no atom moved. All the others leave it out.", "The hull is built from a list of measured and predicted phases of these elements, in the same method. Most of those were relaxed by a learned potential and then loosely by DFT, which in a few left the potential's cell as it was.", "In our tests the cohesive energies of 22 transition metals missed by 0.4 eV per atom on average, and a compound carries its elements' errors in proportion.", "The states at the Fermi level are averaged over about 0.1 eV.", "The formation energy is relative to fcc Au and grey Sn.", "r²SCAN puts grey tin, the reference for Sn, about 0.1 eV per atom too far below white tin, the metal (against the real difference in Mehl et al., arXiv:2010.07168). So a metal's formation energy can be about 0.1 eV too high for each Sn atom, as our fit to measured intermetallics also finds, with a wide scatter. That changes its energy above the hull only where elemental Sn is a competing phase."], "caution": "Some of these results are doubtful; see the notes after them.", "structure": {"cell": {"a": 4.032, "b": 10.955, "c": 4.01}, "sites": [["Au", "4c", 0, 0.0989, 0.25], ["Sn", "4c", 0, 0.3562, 0.25]], "relaxed_in": "r²SCAN", "before_relaxation": {"source": "a calculated one from the Alexandria database", "space_group": "Cmcm", "cell": {"a": 4.072, "b": 10.826, "c": 4.131}, "sites": [["Au", "4c", 0, 0.0964, 0.25], ["Sn", "4c", 0, 0.3592, 0.25]]}}, "values": {"formation_energy_eV_per_atom": -0.077, "energy_above_hull_meV_per_atom": 53, "cohesive_energy_eV_per_atom": 3.42, "band_gap_eV": 0.0, "states_at_fermi_level_per_eV_per_atom": 0.43, "unenhanced_sommerfeld_coefficient_mJ_per_K2_per_mol_of_atoms": 1.02, "density_g_per_cm3": 11.84, "volume_Å3_per_atom": 22.14, "magnetic_order": "none", "formation_energy_with_spin_orbit_eV_per_atom": -0.075, "band_gap_with_spin_orbit_eV": 0.0, "states_at_fermi_level_with_spin_orbit_per_eV_per_atom": 0.45, "dimensions_of_bonding": 3, "is_polar": false, "nearest_neighbours_Å": {"Au–Sn": 2.82}, "neighbours": {"Au": "7 Sn (1 at 2.82, 4 at 2.89 and 2 at 3.34 Å) and 2 Au at 2.95 Å", "Sn": "7 Au (1 at 2.82, 4 at 2.89 and 2 at 3.34 Å)"}, "shortest_distances_of_other_pairs_Å": {"Sn–Sn": 3.67}, "lowest_mixture_of_other_formulas": [{"formula": "Au2Sn3", "space_group": "Pnma", "share_of_atoms": 0.625, "formation_energy_eV_per_atom": -0.115, "structure_is_from": "our own calculations"}, {"formula": "Au2Sn", "space_group": "Pnma", "share_of_atoms": 0.375, "formation_energy_eV_per_atom": -0.068, "structure_is_from": "Alexandria"}], "energy_above_that_mixture_meV_per_atom": 20}, "measured": ["Measured on AuSn (B8_1, P63/mmc): band gap 0 eV (a metal, no gap).", "Measured on AuSn (δ, NiAs type, P63/mmc): density 11.74 g/cm³.", "Measured on AuSn (NiAs type, P63/mmc): density 11.6 g/cm³.", "Measured on AuSn (P63/mmc): formation enthalpy -30.5 kJ/mol (at 273 K, by metal solution calorimetry).", "Measured on AuSn (hexagonal, P63/mmc): formation enthalpy -30.5 kJ/mol (298 K).", "Measured on AuSn (nickel arsenide structure, P63/mmc): formation enthalpy -31 kJ/mol.", "Measured on SnAu (P63/mmc): volume 22.35 Å³/atom (diffraction)."], "notes_on_the_results": {"notes": ["The crystal lies 53 meV per atom above another structure of this formula, a measured one (COD 1510301) in space group P6_3/mmc. That structure has a formation energy of −0.130 eV per atom and 23.0 Å³ per atom, and is listed with 4 atoms in its primitive cell. On its own mesh of k-points, that structure's gap is zero in r²SCAN.", "No lower state came from starting with parallel spins."]}, "run_times": {"relaxation_and_ground_state": ["The learned potential PET-MAD, first guess at the structure, which DFT may not use (4 atoms): 13 s on 4 vCPUs (AMD EPYC).", "r²SCAN single point, 4 runs (4 atoms): from 4 s (120 k-points, spin-polarised) to 9 s (420 k-points, spin-polarised, light settings) on 4 vCPUs, summing to 22 s.", "r²SCAN relaxation (4 atoms, 480 k-points, 9 steps): 12 s on 4 vCPUs (AMD EPYC).", "r²SCAN relaxation (4 atoms, 2,304 k-points, 7 steps): 19 s on 16 vCPUs (AMD EPYC).", "r²SCAN single point with band energies (4 atoms, 480 k-points, bands at 375 k-points): 8 s on 4 vCPUs (AMD EPYC).", "r²SCAN single point with density of states (4 atoms, 1,890 k-points): 14 s on 4 vCPUs (AMD EPYC).", "r²SCAN+SOC single point with density of states (4 atoms, 1,890 k-points): 28 s on 16 vCPUs (Intel Xeon).", "Together these used 17 vCPU-minutes."]}}